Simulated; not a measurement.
{"formula": "C4H12N2O8SeU", "space_group": "C2/m", "property": "Bader charges", "method": {"name": "r²SCAN+rVV10, with Bader's analysis of the density", "program": "our DFT code", "known_error": "In our tests on over 100 crystals, our DFT code's and VASP's mean charges of an element differed by 0.01 e in the median, and by about 0.3 e at most, in perchlorates, where our DFT code's match a calculation with all the electrons."}, "notes": ["Sites are numbered by element in the order of the structure's list, and are given only where an element's atoms differ by 0.05 e or more.", "A Bader charge is not an oxidation state: in a salt it's usually smaller, and in an alloy it also counts how the atoms share the space.", "Our own script averages the atoms' charges, and gives any maximum of the density on a bond between two like atoms of a non-metal or metalloid to those atoms.", "The values leave out spin–orbit coupling.", "The remaining notes are on the crystal's structure and ground state.", "The gap in r²SCAN+rVV10 is typically 20 to 30% too narrow, by our tests.", "With spin–orbit coupling a gap in r²SCAN+rVV10 is usually too narrow, so it needn't be nearer the real one than the gap without."], "values": {"mean_charges_e": {"N": -0.09, "H": 0.09, "U": 3.07, "C": 0.24, "O": -0.87, "Se": 2.1}, "charges_of_unlike_sites_e": {"N1": 0.89, "N2": -1.06, "H1": 0.09, "H2": 0.11, "H3": 0.07, "H4": 0.08, "H5": 0.11, "H6": 0.06, "H7": 0.09, "O1": -0.5, "O2": -0.93, "O3": -0.94, "O4": -1.14, "O5": -0.58, "O6": -1.15}, "mean_basin_volumes_Å3": {"N": 6.4, "H": 6.0, "U": 14.7, "C": 9.4, "O": 16.5, "Se": 18.5}}, "structure": {"cell": {"a": 21.417, "b": 7.088, "c": 7.839, "beta": 95.9}, "sites": [["N", "4i", 0.0158, 0, 0.1994], ["N", "4i", 0.3839, 0, 0.1835], ["H", "4i", 0.3987, 0, 0.9206], ["H", "4i", 0.392, 0, 0.4549], ["H", "8j", 0.0481, 0.3735, 0.6402], ["H", "8j", 0.0449, 0.3731, 0.9406], ["H", "8j", 0.1264, 0.204, 0.82], ["H", "8j", 0.1837, 0.3293, 0.9568], ["H", "8j", 0.1871, 0.3326, 0.7294], ["U", "4i", 0.1514, 0, 0.3248], ["C", "4i", 0.4265, 0, 0.0448], ["C", "4i", 0.4229, 0, 0.3531], ["C", "8j", 0.1565, 0.3277, 0.8316], ["O", "4i", 0.04, 0, 0.8508], ["O", "4i", 0.1263, 0, 0.5353], ["O", "4i", 0.1771, 0, 0.1149], ["O", "4i", 0.2533, 0, 0.4483], ["O", "8j", 0.0466, 0.1522, 0.2268], ["O", "8j", 0.167, 0.3194, 0.3348], ["Se", "4i", 0.2815, 0, 0.6597]], "relaxed_in": "r²SCAN+rVV10", "starting_structure": "a measured one from the Crystallography Open Database"}, "ground_state": {"method": "r²SCAN+rVV10", "program": "our DFT code", "energy_above_hull_meV_per_atom": 354, "magnetic_order": "none"}, "notes_on_the_results": {"notes": ["The basins leave out 3% of the cell, where the density is under 0.001 electrons per bohr³.", "The remaining notes are on the crystal's structure and ground state.", "Its volume ends 6% smaller and its cell's c ends 6% shorter than in the measured structure from which it began. The calculation leaves out thermal and zero-point expansion."]}, "run_times": {"this_property": ["Our DFT code, r²SCAN+rVV10 single point with Bader charges (56 atoms, 72 k-points): 50 s on 16 vCPUs (AMD EPYC)."]}}